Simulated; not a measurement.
{"property": "binding energies and charge levels of a defect pair", "host": "wurtzite AlN", "formula": "AlN", "space_group": "P6_3mc", "defect": "Zr on a site of Al next to a vacancy of N", "symbol": "Zr_Al–v_N", "method": "The defects' values and the gaps are calculated by DFT, and not measured. The main ones are the hybrid HSE06's, with PBE0's and r²SCAN's beside them where those were obtained. The program is the DFT code, a plane-wave PAW code, at 420 eV, with one mean-value k-point in each supercell. In every functional the cell is held at r²SCAN's lattice, and the host's sites and the distances between them are r²SCAN's. At each charge r²SCAN relaxed many starts in the small cell (sites, bonds made or broken, spins and random moves), and the best of those in the main cell. HSE06 then relaxed the best few at the charges that might be stable, with further starts where a carrier might settle on one atom. PBE0, whose gap is wider, relaxed HSE06's lowest states again. Charged cells have Kumagai and Oba's correction (Phys. Rev. B 89, 195205), by our own code, with the static permittivity. Band edges are the perfect crystal's in the same functional, a hybrid's from a coarse mesh plus r²SCAN's change to a fine one, and they aren't shifted to the measured gap. As a check of the size, r²SCAN's lowest structures were relaxed again in the large cell. There is no spin–orbit coupling, dispersion term or vibrational energy. Each run's spin is collinear and fixed. Open shells with no net spin were tried only on dangling bonds in a covalent crystal, or where some moments had turned over by themselves. Holes on separate anions were mostly tried only with parallel spins, so their net spin is undecided.", "known_error": "Against 60 measured levels of pairs, most of them in Si and none a deep one in an oxide, this method's HSE06 missed by 0.09 eV on average and by at most 0.42, so close levels or spins may be in the wrong order, and 14 of the 60 came out metastable or at or beyond a band's edge. Against 18 measured binding energies HSE06 missed by 0.21 eV on average and by at most 0.74, nearly always binding too strongly. Other functionals' values weren't checked against measurements. Levels in wide-gap oxides and nitrides are probably less sure, since they move with the share of exact exchange. The large cell moved about 95% of r²SCAN's levels and bindings by 0.09 eV or less, though it tends to move a layered host's further. Searching 61 defects again, with three times the random moves, found a lower state in HSE06 for 5 of them, by 0.2 to 0.5 eV, and at 7 of 183 stable charges.", "definitions": "The two parts are nearest neighbours of their kinds of site, and an interstitial lies beside its partner or on an atom beside it. A binding energy is the separate parts' energy less the pair's, so it's positive where they attract. At a fixed charge the parts share it in the cheapest way that their counted states allow, which may leave a hole (h⁺) or an electron (e⁻) to the crystal. At a given Fermi level each has its own stable charge, and electrons come and go at that level. A neutral defect is the lowest of its neutral state and its charged ones with their carriers given to the crystal, at the band's edge or self-trapped. Each charge has the lowest sites, shape and spin that were found for it, so a level may join states on unlike sites. Levels are thermodynamic. Stable charges, structures and unlabelled values are HSE06's. A level at or just beyond an edge is of a localised state, and may lie inside the real gap, above all where HSE06's is too narrow. Another functional's values are for the same charges, from its own valence band, and may lie outside its own gap. They're left out where no such state was obtained in it, or its lowest isn't counted. A state isn't counted if a carrier has over 30% of its weight spread on the far half of the atoms, so shallow, hydrogen-like levels are missing, and such a donor or acceptor shows as charged across the gap. Nor is one in which the host breaks down at an extreme charge, by joining its anions with more holes than the parts bring or by further atoms leaving their sites, though most that have a milder charge's shape do count, as do most pairs with v_O at +2. Such states weren't searched in full. A state's energy is its cell's less the perfect cell's, with its electrons exchanged at the valence band's top and no reservoir for its atoms. Its nearest atoms are in Å from its middle. An atom's moment is the spin in its share of the cell, which can be a neighbour's dangling bond's. A small v is a vacancy.", "notes_with_values_in_HSE06_unless_they_name_another_method": ["Some of these results are doubtful; see the notes after them."], "band_gap_eV": {"HSE06": 5.6, "PBE0": 6.32, "r2SCAN": 4.88}, "binding_energies": {"at_fixed_charge": [{"reaction": "Zr_Al(+1) + v_N(+2) → Zr_Al–v_N(+3)", "binding_eV": {"HSE06": -0.68, "PBE0": -0.69, "r2SCAN": -0.6, "r2SCAN_in_the_large_cell": -0.57}}, {"reaction": "Zr_Al(+1) + v_N(+1) → Zr_Al–v_N(+2)", "binding_eV": {"HSE06": -0.29, "PBE0": -0.29, "r2SCAN": -0.22, "r2SCAN_in_the_large_cell": -0.2}}, {"reaction": "Zr_Al(+1) + v_N(0) → Zr_Al–v_N(+1)", "binding_eV": {"HSE06": 1.26, "PBE0": 1.27, "r2SCAN": 1.29, "r2SCAN_in_the_large_cell": 1.29}}, {"reaction": "Zr_Al(0) + v_N(0) → Zr_Al–v_N(0)", "binding_eV": {"HSE06": 2.57, "PBE0": 2.58, "r2SCAN": 2.67, "r2SCAN_in_the_large_cell": 2.66}}, {"reaction": "Zr_Al(0) + v_N(-1) → Zr_Al–v_N(-1)", "binding_eV": {"HSE06": 3.14, "PBE0": 3.16, "r2SCAN": 3.26, "r2SCAN_in_the_large_cell": 3.25}}, {"reaction": "Zr_Al(-1) + v_N(-1) → Zr_Al–v_N(-2)", "binding_eV": {"HSE06": 3.55, "PBE0": 3.58, "r2SCAN": 3.58, "r2SCAN_in_the_large_cell": 3.55}}], "by_fermi_level_in_HSE06": [{"fermi_level": "the valence band's top", "reaction": "Zr_Al(+1) + v_N(+3) + e⁻ → Zr_Al–v_N(+3)", "binding_eV": {"HSE06": -1.51}}, {"fermi_level": "mid-gap", "reaction": "Zr_Al(+1) + v_N(+1) + e⁻ → Zr_Al–v_N(+1)", "binding_eV": {"HSE06": -0.18}}, {"fermi_level": "the conduction band's bottom", "reaction": "Zr_Al(-1) + v_N(-2) → Zr_Al–v_N(-2) + e⁻", "binding_eV": {"HSE06": 3.33}}], "between_neutral_defects_in_HSE06": {"binding_eV": {"HSE06": 2.57}, "with_their_carriers_in_the_crystal": []}}, "stable_charges_in_HSE06": [3, 2, 1, 0, -1, -2], "charge_transition_levels": [{"transition": "(+3/+2)", "above_valence_band_eV": {"HSE06": 0.54, "PBE0": 0.9, "r2SCAN": 0.04, "r2SCAN_in_the_large_cell": 0.05}, "below_conduction_band_in_HSE06_eV": 5.06}, {"transition": "(+2/+1)", "above_valence_band_eV": {"HSE06": 2.69, "PBE0": 3.06, "r2SCAN": 2.09, "r2SCAN_in_the_large_cell": 2.12}, "below_conduction_band_in_HSE06_eV": 2.91}, {"transition": "(+1/0)", "above_valence_band_eV": {"HSE06": 3.29, "PBE0": 3.66, "r2SCAN": 2.7, "r2SCAN_in_the_large_cell": 2.69}, "below_conduction_band_in_HSE06_eV": 2.31}, {"transition": "(0/-1)", "above_valence_band_eV": {"HSE06": 4.21, "PBE0": 4.59, "r2SCAN": 3.68, "r2SCAN_in_the_large_cell": 3.69}, "below_conduction_band_in_HSE06_eV": 1.39}, {"transition": "(-1/-2)", "above_valence_band_eV": {"HSE06": 4.84, "PBE0": 5.21, "r2SCAN": 4.35, "r2SCAN_in_the_large_cell": 4.34}, "below_conduction_band_in_HSE06_eV": 0.76}], "levels_at_or_just_beyond_an_edge_in_HSE06": [{"transition": "(+4/+3)", "above_valence_band_eV": {"HSE06": -0.08, "PBE0": 0.29, "r2SCAN": -0.66, "r2SCAN_in_the_large_cell": -0.6}, "below_conduction_band_in_HSE06_eV": 5.68, "below_conduction_band_in_PBE0_eV": 6.03}], "parts_alone": {"Zr_Al": {"stable_charges_in_HSE06": [1, 0, -1], "charge_transition_levels": [{"transition": "(+1/0)", "above_valence_band_eV": {"HSE06": 4.59, "PBE0": 4.97, "r2SCAN": 4.07, "r2SCAN_in_the_large_cell": 4.07}, "below_conduction_band_in_HSE06_eV": 1.01}, {"transition": "(0/-1)", "above_valence_band_eV": {"HSE06": 5.25, "PBE0": 5.64, "r2SCAN": 4.66, "r2SCAN_in_the_large_cell": 4.64}, "below_conduction_band_in_HSE06_eV": 0.35}]}, "v_N": {"stable_charges_in_HSE06": [3, 2, 1, 0, -1, -2], "charge_transition_levels": [{"transition": "(+3/+2)", "above_valence_band_eV": {"HSE06": 0.82, "PBE0": 1.19, "r2SCAN": 0.17, "r2SCAN_in_the_large_cell": 0.21}, "below_conduction_band_in_HSE06_eV": 4.78}, {"transition": "(+2/+1)", "above_valence_band_eV": {"HSE06": 0.93, "PBE0": 1.3, "r2SCAN": 0.42, "r2SCAN_in_the_large_cell": 0.42}, "below_conduction_band_in_HSE06_eV": 4.67}, {"transition": "(+1/0)", "above_valence_band_eV": {"HSE06": 4.24, "PBE0": 4.62, "r2SCAN": 3.6, "r2SCAN_in_the_large_cell": 3.6}, "below_conduction_band_in_HSE06_eV": 1.36}, {"transition": "(0/-1)", "above_valence_band_eV": {"HSE06": 4.78, "PBE0": 5.16, "r2SCAN": 4.28, "r2SCAN_in_the_large_cell": 4.28}, "below_conduction_band_in_HSE06_eV": 0.82}, {"transition": "(-1/-2)", "above_valence_band_eV": {"HSE06": 5.38, "PBE0": 5.76, "r2SCAN": 4.64, "r2SCAN_in_the_large_cell": 4.63}, "below_conduction_band_in_HSE06_eV": 0.22}], "levels_at_or_just_beyond_an_edge_in_HSE06": [{"transition": "(-2/-3)", "above_valence_band_eV": {"HSE06": 5.86, "PBE0": 6.25, "r2SCAN": 5.44, "r2SCAN_in_the_large_cell": 5.45}, "below_conduction_band_in_HSE06_eV": -0.26, "below_conduction_band_in_PBE0_eV": 0.08}]}}, "states": [{"method": "HSE06", "charge": 4, "stable_for_fermi_levels_eV": null, "net_spin_μB": 0, "structure": "One Zr lies on a 4-fold site of Al, with 4 N at 1.98 to 2.79 Å. A 4-fold site of N is empty, 1.68 Å from the Zr. Of the host's other atoms, these have drawn together: Al–N from 3.08 to 2.11 Å.", "energy_eV": {"HSE06": -3264.427}, "of_which_Kumagai_Oba_correction_eV": 3.458}, {"method": "HSE06", "charge": 3, "stable_for_fermi_levels_eV": [0.0, 0.54], "net_spin_μB": 1, "structure": "One Zr lies on a 4-fold site of Al, with 4 N at 2.00 to 2.83 Å. A 4-fold site of N is empty, 1.72 Å from the Zr. Of the host's other atoms, these have drawn together: Al–N from 3.08 to 2.23 Å. Its largest moments, in μB, are 0.31 on Zr, 0.19 on Al and 0.18 on Al.", "energy_eV": {"HSE06": -3264.505}, "of_which_Kumagai_Oba_correction_eV": 2.018, "nearest_atoms": ["Zr -0.72 -0.42 0.21", "N -2.46 0.46 -0.25", "N -0.84 -2.36 -0.25", "N -0.82 -0.47 2.25", "Al 2.51 -0.58 0.45", "Al 0.76 2.47 0.45", "Al 0.75 0.44 -2.78"]}, {"method": "HSE06", "charge": 2, "stable_for_fermi_levels_eV": [0.54, 2.69], "net_spin_μB": 0, "structure": "One Zr lies on a 4-fold site of Al, with 4 N at 2.01 to 2.83 Å. A 4-fold site of N is empty, 1.77 Å from the Zr.", "energy_eV": {"HSE06": -3263.968}, "of_which_Kumagai_Oba_correction_eV": 0.993, "nearest_atoms": ["Zr -0.74 -0.43 0.23", "Al 2.39 -0.48 0.37", "Al 0.78 2.32 0.37", "N -2.46 0.48 -0.27", "N -0.82 -2.37 -0.27", "N -0.81 -0.46 2.27", "Al 0.80 0.46 -2.31"], "next_state_found": {"method": "HSE06", "higher_by_eV": {"HSE06": 0.28}, "net_spin_μB": 0, "structure": "One Zr lies on a 4-fold site of Al, with 3 N at 2.00 to 2.01 Å. A 4-fold site of N is empty, 1.91 Å from the Zr."}}, {"method": "HSE06", "charge": 1, "stable_for_fermi_levels_eV": [2.69, 3.29], "net_spin_μB": 1, "structure": "One Zr lies on a 4-fold site of Al, with 4 N at 2.04 to 2.79 Å. A 4-fold site of N is empty, 1.69 Å from the Zr. Its largest moments, in μB, are 0.45 on Zr and 0.14 on Al.", "energy_eV": {"HSE06": -3261.281}, "of_which_Kumagai_Oba_correction_eV": 0.294, "nearest_atoms": ["Zr -0.71 -0.41 0.18", "Al 2.31 -0.44 0.45", "Al 0.78 2.23 0.46", "Al 0.74 0.43 -2.20", "N -2.50 0.48 -0.23", "N -0.83 -2.41 -0.22", "N -0.83 -0.48 2.33"], "next_state_found": {"method": "HSE06", "higher_by_eV": {"HSE06": 0.05}, "net_spin_μB": 1, "structure": "One Zr lies on a 4-fold site of Al, with 4 N at 2.05 to 2.89 Å. A 4-fold site of N is empty, 1.73 Å from the Zr. Its largest moments, in μB, are 0.40 on Zr, 0.16 on Al and 0.10 on Al."}}, {"method": "HSE06", "charge": 0, "stable_for_fermi_levels_eV": [3.29, 4.21], "net_spin_μB": 2, "structure": "One Zr lies on a 4-fold site of Al, with 4 N at 2.10 to 2.86 Å. A 4-fold site of N is empty, 1.66 Å from the Zr. Its largest moments, in μB, are 0.78 on Zr, 0.20 on Al, 0.20 on Al and 0.20 on Al.", "energy_eV": {"HSE06": -3257.994}, "of_which_Kumagai_Oba_correction_eV": 0, "nearest_atoms": ["Zr 0.00 -0.80 0.21", "Al 1.55 1.68 0.38", "Al -1.55 1.68 0.38", "Al 0.00 0.83 -2.11", "N -1.69 -1.95 -0.26", "N 1.69 -1.95 -0.26", "N 0.00 -0.98 2.35"], "next_state_found": {"method": "HSE06", "higher_by_eV": {"HSE06": 0.18}, "net_spin_μB": 0, "structure": "One Zr lies 0.35 Å from a 4-fold site of Al, with 4 N at 2.06 to 2.79 Å. A 4-fold site of N is empty, 1.63 Å from the Zr."}}, {"method": "HSE06", "charge": -1, "stable_for_fermi_levels_eV": [4.21, 4.84], "net_spin_μB": 1, "structure": "One Zr lies 0.31 Å from a 4-fold site of Al, with 4 N at 2.12 to 2.86 Å and 1 Al at 2.75 Å. A 4-fold site of N is empty, 1.63 Å from the Zr. Its largest moments, in μB, are 0.35 on Zr, 0.14 on Al and 0.14 on Al.", "energy_eV": {"HSE06": -3253.785}, "of_which_Kumagai_Oba_correction_eV": 0.106, "nearest_atoms": ["Zr -0.69 0.39 0.18", "Al 2.15 0.46 0.45", "Al 0.68 -2.09 0.45", "Al 0.69 -0.39 -2.06", "N -0.84 2.46 -0.24", "N -2.56 -0.50 -0.24", "N -0.88 0.51 2.39"], "next_state_found": {"method": "HSE06", "higher_by_eV": {"HSE06": 0.57}, "net_spin_μB": 3, "structure": "One Zr lies 0.41 Å from a 4-fold site of Al, with 4 N at 2.17 to 2.72 Å and 1 Al at 2.70 Å. A 4-fold site of N is empty, 1.56 Å from the Zr. Its largest moments, in μB, are 1.24 on Zr, 0.27 on Al, 0.26 on Al and 0.26 on Al."}}, {"method": "HSE06", "charge": -2, "stable_for_fermi_levels_eV": [4.84, 5.6], "net_spin_μB": 0, "structure": "One Zr lies on a 4-fold site of Al, with 4 N at 2.15 to 2.88 Å and 3 Al at 2.70 to 2.78 Å. A 4-fold site of N is empty, 1.63 Å from the Zr.", "energy_eV": {"HSE06": -3248.949}, "of_which_Kumagai_Oba_correction_eV": 0.611, "nearest_atoms": ["Zr 0.69 0.39 0.20", "Al -2.08 0.52 0.40", "Al -0.60 -2.06 0.40", "Al -0.68 -0.39 -1.99", "N 0.84 2.49 -0.25", "N 2.59 -0.51 -0.26", "N 0.89 0.52 2.40"], "next_state_found": {"method": "HSE06", "higher_by_eV": {"HSE06": 0.08}, "net_spin_μB": 0, "structure": "One Zr lies on a 4-fold site of Al, with 4 N at 2.15 to 2.88 Å and 3 Al at 2.70 to 2.78 Å. A 4-fold site of N is empty, 1.63 Å from the Zr."}}, {"method": "HSE06", "charge": -3, "stable_for_fermi_levels_eV": null, "net_spin_μB": 1, "structure": "One Zr lies 0.39 Å from a 4-fold site of Al, with 4 N at 2.20 to 2.79 Å and 3 Al at 2.61 to 2.74 Å. A 4-fold site of N is empty, 1.57 Å from the Zr. Its largest moments, in μB, are 0.48 on Zr.", "energy_eV": {"HSE06": -3242.879}, "of_which_Kumagai_Oba_correction_eV": 1.512}], "search": {"charges_tried": [-4, -3, -2, -1, 0, 1, 2, 3, 4, 5, 6], "r2SCAN_relaxations_in_the_small_cell": 557, "r2SCAN_relaxations_in_the_main_cell": 40, "HSE06_relaxations": 22}, "host_crystal": {"lattice": "relaxed in r²SCAN", "primitive_cell_Å": ["3.1066 0.0000 0.0000", "-1.5533 2.6904 0.0000", "0.0000 0.0000 4.9785"], "atoms_Å": ["Al 0.0000 1.7936 0.0010", "Al 1.5533 0.8968 2.4902", "N 0.0000 1.7936 1.9008", "N 1.5533 0.8968 4.3900"], "static_permittivity_in_r2SCAN_xx_yy_zz": [7.7, 7.7, 9.1], "supercells": {"small": {"atoms": 72, "nearest_image_Å": 9.6}, "main": {"atoms": 160, "nearest_image_Å": 12.4, "matrix": [[-4, 0, 0], [1, -2, 2], [2, 5, 0]], "k_point": [0.188, 0.145, 0.25]}, "large": {"atoms": 320, "nearest_image_Å": 15.9}}}, "notes_on_the_results": {"notes_with_values_in_HSE06_unless_they_name_another_method": ["Zr_Al–v_N(+4) has a charge correction of 3.5 eV, so its energy is less sure.", "Zr_Al–v_N(+4) fits a point charge poorly, so its correction may be off by 0.2 eV, by a rough estimate.", "v_N(-1) has another spin within 0.1 eV, so its spin is undecided."]}, "run_times": ["search of many r²SCAN relaxations, four at a time, in the small cell, 16 runs (71 to 72 atoms): 378 to 932 s each on 16 vCPUs (AMD EPYC).", "r²SCAN relaxation, in the main cell, 46 runs: 26 to 151 s each on 8 vCPUs (AMD EPYC, Intel Xeon).", "HSE06 band edges, in the primitive cell (4 atoms): 8 s on 32 vCPUs (AMD EPYC).", "r²SCAN band edges, in the primitive cell, 2 runs (4 atoms): 6 to 10 s each on 32 vCPUs (AMD EPYC).", "HSE06 relaxation, in the main cell, 23 runs: 5 to 15 s each on one H100.", "r²SCAN relaxation, in the large cell: 29 s on 32 vCPUs (AMD EPYC).", "r²SCAN relaxation, in the large cell, 7 runs: 4 to 7 s each on one H100.", "PBE0 relaxation, in the main cell, 8 runs: 4 to 7 s each on one H100.", "PBE0 band edges, in the primitive cell (4 atoms): 9 s on 32 vCPUs (AMD EPYC)."]}